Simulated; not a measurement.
{"property": "adsorption energy", "adsorbate": "WF6", "adsorbate_name": "tungsten hexafluoride", "adsorbate_formula": "F6W", "surface": "Ru(0001), with a quarter layer of O in hcp hollows (2×2)", "series": ["Adsorption of compounds of W on Ru(0001), with a quarter layer of O in hcp hollows (2×2), changing the ligands", "Adsorption of the compounds MF6 on Ru(0001), with a quarter layer of O in hcp hollows (2×2), changing the central atom M", "Adsorption of WF6 on metals with adsorbed O, changing the metal, with its usual cover of O", "Adsorption of WF6 on the metals, nitrides and oxides that meet in selective deposition, changing the surface", "Adsorption of WF6 on Ru(0001), changing how the surface is ended"], "definition": "The energy of the slab with one adsorbate, less those of the relaxed clean slab and the free adsorbate, so that a negative one means binding. It has no zero-point, thermal or spin–orbit term.", "method": "Plane-wave PAW DFT, with a dipole correction and Gaussian smearing of 0.2 eV, extrapolated to none. r²SCAN+rVV10 relaxed the slabs at a cutoff of 570 eV with a shifted 2×2 mesh, and their energies are single points with a shifted 3×3 mesh. rev-vdW-DF2 and vdW-DF2 each relaxed the lowest structure and its references again, with no search of its own (so a looser form may be lower in it) and with the slab scaled to its own lattice, at 510 eV (570 for vdW-DF2). The free adsorbate is in a box, at Γ with 0.01 eV of smearing. The DFT code's cutoffs are the middle of a smooth edge, and its single points have its search for lower electronic states. The slab's runs have no spin, and that with the adsorbate was tested for a magnetic state.", "slab": "The slab was cut from the bulk crystal, with 4 atomic layers. The lowest 2 are held at the bulk's places. Its cell has 64 Ru and 4 O, and one adsorbate on one side, which is 0.99 per nm².", "search": "The learned potential PET-MAD with D3 and another learned potential proposed poses from 240 starts and 48 further moves. DFT took a few steps in 10 trials, and went on to relax 3. The search was for the whole molecule, and didn't look for its reactions, whose products may lie much lower. Starts were put in contact, so a barrier may lie between the gas and a structure here.", "known_errors": "This sort of face wasn't checked against measurements. On others r²SCAN+rVV10 mostly bound small adsorbates too strongly, with mean errors of 23% for atoms, radicals and CO on bare metals, 31% for other molecules there and 41% on bare conducting compounds. Against the RPA on its own structures, on Cu, Ru, Mo and TiN, r²SCAN+rVV10 bound molecules more strongly by 0.42 eV on average (44%, in 38 cases), and atoms and radicals by 0.45 eV (12%, in 17). rev-vdW-DF2 did so by 21% and 13%. In 70 random cases, two searches that were at least as thorough as this one differed by over 0.05 eV in five (by up to 1.2 eV, or about 50%), and in a sixth only one of them found a minimum with the molecule whole. So a lower structure is missed in a few per cent or more. In 25 cases, 1.3 to 2 times the area moved the energy by 0.02 eV on average (1%), and 0.19 at most. On ten metallic faces two more held layers moved CO's and O's energies by 0.06 eV on average (2%), and by 0.13 at most.", "doubts": ["Some of these results are doubtful; see the notes after them."], "adsorption_energy_eV": {"r²SCAN+rVV10": -0.93, "rev-vdW-DF2": -0.52, "vdW-DF2": -0.57}, "agreement": "The 3 functionals agree on the sign. They span 0.41 eV, or 44% of r²SCAN+rVV10's value.", "in_r²SCAN+rVV10": {"geometry": {"about": "A bond here is a distance within 0.4 Å of the sum of two covalent radii, or 0.3 Å with H.", "binding": "Its W is bonded to 1 O of the surface; 2 of its F are each bonded to 1 Ru of the surface. Within the slab 2 Ru–O bonds opened.", "bonds_to_the_surface": {"adsorbate W (which had bonds to 6 F) to surface O (which had bonds to 3 Ru)": {"ang": [1.79], "bond_index_ICOBI": [1.28]}, "adsorbate F (which had bonds to 1 W) to surface Ru": {"ang": [2.03], "bond_index_ICOBI": [0.28]}, "adsorbate F (which had bonds to 1 W) to surface Ru (which had 1 O among its neighbours)": {"ang": [2.04], "bond_index_ICOBI": [0.27]}}, "height_of_its_lowest_F_over_the_outermost_O_ang": 0.63, "its_most_changed_bonds_free_and_adsorbed_ang": {"W–F": [[1.838, 2.188], [1.838, 2.169], [1.838, 1.867], [1.838, 1.864]]}, "largest_move_in_the_slab_but_for_H_ang": {"O": 1.7}, "shortest_distance_to_its_periodic_images_ang": 7.19}, "parts_of_the_energy_eV": {"straining_the_slab": 2.54, "straining_the_adsorbate": 5.11, "joining_the_two_in_those_shapes": -8.58}, "rVV10's_term_within_the_whole_eV": -0.44, "bader_charges_e": {"net_on_the_adsorbate's_atoms": -0.4, "at_its_closest_bonds_before_and_after": {"adsorbate W (which had bonds to 6 F)": [3.51, 3.35], "surface O (which had bonds to 3 Ru)": [-0.93, -1.0], "surface Ru": [-0.01, 0.27], "adsorbate F (which had bonds to 1 W)": [-0.58, -0.68]}}, "dipole_of_the_free_adsorbate_debye": 0.0, "work_function_clean_and_covered_eV": [5.29, 6.76], "d_band_centre_of_the_clean_site_from_the_fermi_level_eV": {"Ru": -1.64}, "other_relaxed_structures": [{"binding": "Its W is bonded to 1 O of the surface; 3 of its F are each bonded to 1 Ru of the surface. Within the slab 2 Ru–O bonds opened.", "closest_bonds": ["adsorbate W (which had bonds to 6 F) to surface O (which had bonds to 3 Ru), 1.79 Å", "adsorbate F (which had bonds to 1 W) to surface Ru (which had 1 O among its neighbours), 2.11 Å"], "energy_from_the_same_zero_eV": -0.79}, {"binding": "1 of its F is bonded to 1 Ru of the surface.", "closest_bonds": ["adsorbate F (which had bonds to 1 W) to surface Ru, 2.23 Å"], "energy_from_the_same_zero_eV": -0.72}], "structure": {"about": "In Å, from the slab's nearest atom, with z along the outward normal.", "cell_ang": [[10.788, 0.0, 0.0], [-5.394, 9.343, 0.0], [0.0, 0.0, 28.0]], "adsorbate": ["W -0.02 1.10 1.41", "F 1.18 2.28 0.05", "F -1.83 0.94 1.86", "F -0.05 2.78 2.20", "F -0.03 -0.23 2.70", "F -1.24 2.27 0.01", "F 1.77 0.97 1.91"], "nearest_atoms_of_the_slab": ["O 0.00 0.00 0.00", "Ru -1.36 2.25 -2.02", "Ru 1.32 2.29 -2.00", "O -1.38 5.38 -0.84", "Ru 0.05 4.57 -1.96", "Ru -0.05 -0.10 -1.99", "O -4.08 0.70 -0.83", "Ru 2.59 4.58 -1.96", "Ru -2.82 4.56 -1.94", "Ru -2.67 -0.13 -1.96", "Ru -4.09 2.36 -1.94", "Ru 3.98 2.24 -2.02", "Ru 2.71 -0.10 -2.01"]}}, "as_the_other_functionals_relaxed_it": {"rev-vdW-DF2": {"lattice_longer_by_percent": 0.5, "bond_from_its_W_to_O_ang": 1.8}, "vdW-DF2": {"lattice_longer_by_percent": 3.6, "bond_from_its_W_to_O_ang": 1.82}}, "orbital_levels_from_the_vacuum_eV": {"about": "An empty level within 1.2 eV of the vacuum is left out.", "r²SCAN+rVV10": {"free_adsorbate": {"highest_filled": -11.17, "lowest_empty": -5.23}}}, "notes_on_the_results": {"doubts": ["It counts as whole, but has 2 W–F bonds stretched by over 18%, and so has gone part of the way to a reaction."]}, "runs_below": "They are those on the slab with its adsorbate, and any that ran out of memory. The references' had like inputs, and are left out with their warnings. The first steps were stopped after six on purpose, which the DFT code can call a failure.", "run_times": ["relaxations with a learned potential, and not DFT (75 atoms): 27 s on one shared H100.", "search for poses with the learned potential PET-MAD-S 1.6.0 and D3 (75 atoms): 643 s on 16 vCPUs (Intel Xeon).", "r²SCAN+rVV10 first steps from several poses in the DFT code, 3 runs (75 atoms): 569 to 1,010 s each on 8 vCPUs (AMD EPYC, Intel Xeon).", "r²SCAN+rVV10 relaxation, 2 runs (75 atoms): 84 to 171 s each on 8 vCPUs (AMD EPYC).", "r²SCAN+rVV10 single point (75 atoms): 1,440 s on 16 vCPUs (AMD EPYC).", "r²SCAN+rVV10 single point, 2 runs (75 atoms): 318 to 375 s each on 8 vCPUs (AMD EPYC).", "rev-vdW-DF2 relaxation (75 atoms): 123 s on 8 vCPUs (AMD EPYC).", "rev-vdW-DF2 single point (75 atoms): 121 s on 8 vCPUs (AMD EPYC).", "vdW-DF2 relaxation (75 atoms): 156 s on 8 vCPUs (AMD EPYC).", "vdW-DF2 single point (75 atoms): 134 s on 8 vCPUs (AMD EPYC)."]}